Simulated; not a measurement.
{"formula": "MnP2S8", "space_group": "P-1", "property": "one free layer's structure and bands, and the energy to peel it off the crystal", "method": {"name": "r²SCAN+rVV10, with HSE06 for the gap that is marked so", "program": "dft", "known_error": "Layers with moments or a Hubbard U are all but untested against measurement, and in our tests of r²SCAN+rVV10 on others its exfoliation energies lay within the wide scatter of measurements for three crystals and 35% under the one measurement for a fourth, the gaps of 11 monolayers were on average a fifth narrower than tunnelling spectra give on a substrate (which itself narrows them), and the ionisation energies of three dichalcogenides were within 0.15 eV of the usual values on a substrate, so that with the narrow gaps their affinities came out 0.4 to 0.6 eV too large, while wide-gap BN's ionisation energy was 1.5 eV too small. Those tests were all without HSE06."}, "notes": ["The gap is called direct or indirect in the zone of the layer's magnetic cell.", "Here k is in the reciprocal vectors of the layer's cell.", "The layer's values leave out spin–orbit coupling.", "The free layer keeps the order of spins that it has within the crystal, and no other was tried.", "The shortest contact between the crystal's layers is S–S.", "The layer was relaxed with about 14 Å of vacuum between its images, keeping its symmetry, and wasn't tested for distortions or unstable vibrations. Its cell is converged to about 0.3% by its stress, with any steps made between relaxations in fixed cells.", "The space group and the ground state are the bulk crystal's, as are the sizes of the errors in the later notes, though their warnings about the method hold for the layer too.", "The remaining notes are on the crystal's structure and ground state.", "Without a U, the gap in r²SCAN+rVV10 of a compound with moments on an open d shell can be several times too narrow.", "r²SCAN+rVV10 can choose the wrong magnetic order, or give one to a crystal that really has none."], "caution": "Some of these results are doubtful; see the notes after them.", "values": {"exfoliation_energy_meV_per_Å2": 14.2, "exfoliation_energy_meV_per_atom": 64, "layer_band_gap_eV": 0.67, "layer_gap_is_direct": null, "layer_least_direct_gap_eV": 0.75, "layer_least_direct_gap_at": "k = (0.5, 0)", "layer_band_gap_hse06_eV": 1.01, "layer_ionisation_energy_eV": 6.0, "layer_electron_affinity_eV": 5.33, "layer_magnetic_order": "antiferromagnetic", "layer_thickness_between_outermost_nuclei_Å": 3.5, "layer_strain_when_freed_percent": {"least": -4.5, "greatest": 2.7}, "layer_spacing_in_the_crystal_Å": 4.89, "shortest_contact_between_layers_Å": 3.2}, "structure": {"free_layer": {"layer_group_in_its_standard_setting": "p-1", "cell": {"a": 5.612, "b": 17.578, "gamma": 99.33}, "columns": ["element", "x", "y", "height_Å", "moment_within_its_sphere_μB"], "atoms": [["Mn", 0.0, 0.0, 0.0, 3.07], ["Mn", 0.0, 0.5, 0.0, -3.07], ["P", 0.5378, 0.3924, -0.296, -0.01], ["P", 0.5378, 0.8924, -0.296, 0.01], ["P", 0.4622, 0.1076, 0.296, 0.01], ["P", 0.4622, 0.6076, 0.296, -0.01], ["S", 0.7358, 0.454, -1.748, 0.02], ["S", 0.7358, 0.954, -1.748, -0.02], ["S", 0.287, 0.0706, -1.417, -0.02], ["S", 0.287, 0.5706, -1.417, 0.02], ["S", 0.5931, 0.2804, -0.798, 0.01], ["S", 0.5931, 0.7804, -0.798, -0.01], ["S", 0.1758, 0.3825, -0.298, 0.05], ["S", 0.1758, 0.8825, -0.298, -0.05], ["S", 0.8242, 0.1175, 0.298, -0.05], ["S", 0.8242, 0.6175, 0.298, 0.05], ["S", 0.4069, 0.2195, 0.798, -0.01], ["S", 0.4069, 0.7196, 0.798, 0.01], ["S", 0.713, 0.4294, 1.417, 0.02], ["S", 0.713, 0.9294, 1.417, -0.02], ["S", 0.2642, 0.046, 1.748, -0.02], ["S", 0.2642, 0.546, 1.748, 0.02]], "relaxed_in": "r²SCAN+rVV10"}, "bulk_crystal": {"cell": {"a": 5.628, "b": 6.019, "c": 7.25, "alpha": 96.84, "beta": 91.67, "gamma": 95.69}, "sites": [["Mn", "1a", 0, 0, 0], ["P", "2i", 0.4367, 0.1881, 0.2321], ["S", "2i", 0.2036, 0.7964, 0.7539], ["S", "2i", 0.2333, 0.8913, 0.2405], ["S", "2i", 0.2802, 0.3138, 0.0149], ["S", "2i", 0.3654, 0.3627, 0.4913]], "relaxed_in": "r²SCAN+rVV10", "starting_structure": "a calculated one from the Alexandria database"}}, "ground_state": {"method": "r²SCAN+rVV10", "program": "dft", "energy_above_hull_meV_per_atom": 62, "magnetic_order": "antiferromagnetic", "kind_of_order_is_decided_in_this_method": false}, "notes_on_the_results": {"notes": ["The layer's gap comes out indirect, with its valence top at k = (0.5, 0) and its conduction bottom at Γ, but by under 0.1 eV, too little for the method to settle.", "In HSE06, by the DFT code, at the same positions and without spin–orbit coupling, the layer's gap is 1.01 eV. The crystal's gap in HSE06 is 0.99 eV.", "The cell given is the layer's magnetic one, with 2 times the area of its chemical cell.", "The remaining notes are on the crystal's structure and ground state.", "The crystal's relaxation began in space group C2/m with 11 atoms in the primitive cell, and didn't keep that symmetry.", "The magnetic order is undecided, since the lowest states are too close to rank with confidence.", "The gap depends on the order: in r²SCAN+rVV10 and on the same k-points, another state, with a net moment of 3.0 μB per formula unit, has a gap that is 0.15 eV narrower."]}, "run_times": {"this_property": ["r²SCAN+rVV10 single point, 10 runs (22 atoms, spin-polarised): from 12 s to 24 s (both of those: 96 k-points) on 16 vCPUs (AMD EPYC), summing to 3.1 min.", "r²SCAN+rVV10 relaxation in a fixed cell, 7 runs (22 atoms, 12 k-points, spin-polarised, cell with vacuum): from 27 s to 36 s (both of those: 7 steps) on 16 vCPUs (AMD EPYC), summing to 3.6 min.", "r²SCAN+rVV10 single point with band energies, 2 runs (22 atoms, 12 k-points, spin-polarised, cell with vacuum): 57 s (bands at 56 k-points) and 60 s (bands at 43 k-points) on 16 vCPUs (AMD EPYC).", "HSE06 single point with band energies, 2 runs (22 atoms, 3 k-points, bands at 1 k-point, spin-polarised, cell with vacuum): 18 to 25 s each on 32 vCPUs (AMD EPYC).", "HSE06 single point with band energies, 2 runs (22 atoms, 16 k-points, bands at 2 k-points, spin-polarised): 38 to 42 s each on 16 vCPUs (AMD EPYC).", "PBEsol+U single point, 12 runs (22 atoms, spin-polarised): from 8 s (9 k-points) to 27 s (3 k-points, cell with vacuum) on 4 vCPUs (AMD EPYC), summing to 3.3 min.", "PBEsol+U search for the lowest filling of the orbitals, 2 runs (22 atoms, spin-polarised, light settings): 22 s (9 k-points) and 44 s (3 k-points, cell with vacuum) on 4 vCPUs (AMD EPYC).", "Together these used 3.4 vCPU-hours."]}}